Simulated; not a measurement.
{"formula": "Sc8MgNi2", "space_group": "C2/m", "property": "electric field gradients and quadrupole couplings", "method": {"name": "r²SCAN", "program": "our DFT code", "known_error": "In our tests on 74 crystals, none a known magnet or with a U, 83 quadrupole couplings lay typically 10% from the measured ones, but small ones can be far off, and in four salts with nearly degenerate d orbitals Fe's Mössbauer splittings were mostly 1.6 to 3 times too large."}, "notes": ["The gradients are for atoms at rest. Vzz is the tensor's principal value of largest size. A coupling is the size of eQVzz/h, for the isotope's tabulated quadrupole moment Q (Stone, IAEA, INDC(NDS)-0833, 2021). A site's number counts its element's sites in the structure's order.", "The gradient at Ni is less sure than the known error says. In our repeats of gradients over 0.3 × 10²¹ V/m² that passed our other checks, our DFT code's and VASP's sizes differed by over a quarter at 17 of 48 sites of Ni and 12 of 44 of Ir, against 4% of all others.", "The gradients are those of the magnetic state, whose order, uneven filling of the orbitals or slight distortion can give a site a gradient or an asymmetry that the structure's symmetry forbids. Where it makes a site's atoms differ, the largest is given. An NQR line leaves out the hyperfine field of that order, which would split it.", "The remaining notes are on the crystal's structure and ground state.", "r²SCAN can give a metal moments that are too large, or that the real one lacks, and can choose the wrong order."], "caution": "Some of these results are doubtful; see the notes after them.", "structure": {"cell": {"a": 16.446, "b": 3.302, "c": 9.096, "beta": 102.35}, "sites": [["Sc", "4i", 0.1572, 0, 0.5162], ["Sc", "4i", 0.1728, 0, 0.8988], ["Sc", "4i", 0.3473, 0, 0.7946], ["Sc", "4i", 0.4776, 0, 0.3191], ["Mg", "2a", 0, 0, 0], ["Ni", "4i", 0.2736, 0, 0.2752]], "relaxed_in": "r²SCAN", "starting_structure": "a calculated one from the Alexandria database"}, "values": {"sites": {"Sc1": {"Vzz_1e21_V_per_m2": -0.75, "asymmetry": 0.18, "Vzz_axis": "at 40° to its shortest bond (to Ni)", "isotope": "45Sc", "quadrupole_coupling_size_MHz": 3.97, "highest_NQR_line_MHz": 0.847}, "Sc2": {"Vzz_1e21_V_per_m2": 1.46, "asymmetry": 0.62, "Vzz_axis": "at 73° to its shortest bond (to Ni)", "isotope": "45Sc", "quadrupole_coupling_size_MHz": 7.75, "highest_NQR_line_MHz": 1.59}, "Sc3": {"Vzz_1e21_V_per_m2": 1.89, "asymmetry": 0.01, "Vzz_axis": "at 87° to its shortest bond (to Ni)", "isotope": "45Sc", "quadrupole_coupling_size_MHz": 10.1, "highest_NQR_line_MHz": 2.16}, "Sc4": {"Vzz_1e21_V_per_m2": -1.24, "asymmetry": 0.67, "Vzz_axis": "towards a neighbouring Ni", "isotope": "45Sc", "quadrupole_coupling_size_MHz": 6.6, "highest_NQR_line_MHz": 1.35}, "Mg": {"Vzz_1e21_V_per_m2": 0.86, "asymmetry": 0.08, "isotope": "25Mg", "quadrupole_coupling_size_MHz": 4.14, "highest_NQR_line_MHz": 1.24}, "Ni": {"Vzz_1e21_V_per_m2": 6.83, "asymmetry": 0.16, "isotope": "61Ni", "quadrupole_coupling_size_MHz": 26.8, "highest_NQR_line_MHz": 13.4}}}, "ground_state": {"method": "r²SCAN", "program": "our DFT code", "energy_above_hull_meV_per_atom": 38, "magnetic_order": "antiferromagnetic"}, "notes_on_the_results": {"notes": ["At Mg and Ni, a coarser mesh of k-points may change the gradient by up to a quarter, or by 0.04 × 10²¹ V/m² where it is small."]}, "run_times": {"this_property": ["Our DFT code, r²SCAN single point with electric field gradients, 2 runs (22 atoms, spin-polarised): 4.2 min (225 k-points) and 6.4 min (400 k-points) on 16 vCPUs (AMD EPYC)."]}}